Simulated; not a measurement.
{"formula": "C4H8Li2N8O10", "space_group": "P-1", "property": "spin–orbit splittings at the band edges", "method": {"name": "r²SCAN with spin–orbit coupling", "program": "dft", "known_error": "In our tests on 11 semiconductors with no atom heavier than tellurium, r²SCAN's split-off energies were typically 5% under the measured ones (in Carrier and Wei, arXiv:cond-mat/0403409), while its gaps are usually too narrow, and its spin splittings have had only one test against measurement (Sakano et al., arXiv:1205.3005)."}, "notes": ["The bands, and so the gap, were made self-consistent with spin–orbit coupling, with no atom moved.", "The crystal has an inversion, which with time reversal keeps every level twofold, so no band's spins are split.", "Coordinates of k are in the reciprocal axes of the conventional cell.", "The remaining notes are on the crystal's structure and ground state.", "The gap in r²SCAN+rVV10 is typically 20 to 30% too narrow, by our tests."], "values": {"r²SCAN_gap_without_the_coupling_eV": 2.83, "r²SCAN_gap_with_the_coupling_eV": 2.83, "valence_top_at": "zone-boundary point k = (0.5, −0.5, 0)", "conduction_bottom_at": "zone-boundary point k = (0, 0, 0.5)", "valence_spin_splitting_meV": 0, "valence_spin_splitting_coefficient_α_eV_Å": 0, "conduction_spin_splitting_meV": 0, "conduction_spin_splitting_coefficient_α_eV_Å": 0}, "structure": {"cell": {"a": 3.38, "b": 7.111, "c": 12.326, "alpha": 81.39, "beta": 84.36, "gamma": 91.46}, "sites": [["Li", "2i", 0.0335, 0.0647, 0.2061], ["C", "2i", 0.0349, 0.4061, 0.5278], ["C", "2i", 0.0697, 0.6731, 0.3578], ["O", "2i", 0.0291, 0.1907, 0.0546], ["O", "2i", 0.2256, 0.1208, 0.5552], ["O", "2i", 0.2878, 0.824, 0.1504], ["O", "2i", 0.4687, 0.4458, 0.8796], ["O", "2i", 0.4784, 0.8055, 0.7502], ["N", "2i", 0.0501, 0.1507, 0.6567], ["N", "2i", 0.2122, 0.2767, 0.4776], ["N", "2i", 0.2582, 0.5693, 0.2864], ["N", "2i", 0.3565, 0.6541, 0.1846], ["H", "2i", 0.1367, 0.8475, -0.0012], ["H", "2i", 0.2071, 0.2897, 0.0114], ["H", "2i", 0.4436, 0.2322, 0.3212], ["H", "2i", 0.4477, 0.6841, 0.8003]], "relaxed_in": "r²SCAN+rVV10", "starting_structure": "a calculated one from the Materials Cloud three-dimensional crystals database, as copied in the data set Massive Atomic Diversity"}, "ground_state": {"method": "r²SCAN+rVV10", "program": "dft", "energy_above_hull_meV_per_atom": 493, "magnetic_order": "none"}, "notes_on_the_results": {"notes": ["Without the coupling, neither edge is a threefold level that lies clear of the other bands, so no split-off energy is given."]}, "run_times": {"this_property": ["r²SCAN single point, 2 runs (32 atoms): 5 s (36 k-points) and 15 s (162 k-points) on 16 vCPUs (AMD EPYC).", "r²SCAN single point with band energies, 3 runs (32 atoms, 36 k-points): from 7 s (bands at 15 k-points) to 22 s (bands at 140 k-points) on 16 vCPUs, summing to 37 s.", "r²SCAN+SOC single point with band energies (32 atoms, 36 k-points, with a search for the band edges over many further k-points): 13 s on 16 vCPUs (AMD EPYC).", "Together these used 19 vCPU-minutes."]}}